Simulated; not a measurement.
{"material": "amorphous SiO₂/largely crystalline HfO₂ with an oxide layer of Ta, at 3.6×10¹⁴ cations/cm²", "family": "thinner and thicker dipole layers between amorphous silica and largely crystalline hafnia", "design": {"dopant": "Ta", "codopant": null, "share": 50, "cations": 4}, "added_cations_1e14_per_cm2": {"Ta": 3.63}, "method": "Learned potentials made this structure. NEP89 quenched the two films, and PET-MAD relaxed them, and then, with every mass set to 25 u, melted the middle of the stack at 5000 K, held it at 3200 K for 4.5 ps, cooled it to 1400 K in 9 ps and then to 100 K, and relaxed it. r²SCAN at 500 eV (PAW, Γ point, dipole correction) then relaxed it for up to 12 steps, towards 0.12 eV/Å. Atoms tagged 0 stayed where the potentials put them, and those tagged 2 moved as one body. The undoped stacks' and crystalline oxides' values were calculated beforehand in the DFT code, with the same PAW files. A threshold shift is the vacuum step of a blank, which is the same stack with a layer of HfO₂, less this stack's. The blank's layer has as many cations as this one. What HSE06 adds to the blank is taken from a blank with eight. No cell was tested for whether bonds still join the silica to the hafnia.", "check_against_measurements": "At this dose the method failed its check. With La, Al and Y, mean shifts from the blank were 0.165 V off, where predicting no shift gives 0.166, though the three came out in the measured order. From the stack with no layer, which wasn't the check's zero, they were 0.05 V off. The measured values were interpolated or scaled from other doses, and the other elements and quantities are unchecked at this one. Measured with Ta alone, in other stacks: about +0.1 V from a cap of unknown dose (Sato et al., VLSI Symposium 2008).", "limits": "There is no silicon channel, gate metal or fixed charge, and the layer was put at the interface by hand. The potentials have no explicit long-range electrostatics. PET-MAD's energies favour large dipoles more than r²SCAN's do, so it probably exaggerates differences between layers. The slab's free faces can set its gap. The melt's height is fixed by an assumed volume for each oxide, which the added thickness mostly repeats.", "note": "This is one small glass. Its step scatters from glass to glass by 0.6 to 1.2 V, depending on the layer, so only the mean of many is a prediction. A state's shares are as the DFT code divides it among the atoms, and another division would give other shares.", "zero_of_the_shifts": "The blank only adds HfO₂ to HfO₂, which should shift nothing, yet its vacuum step lies 0.21 ± 0.05 V from that of the stack with no layer, for an unknown cause. So the zero of these shifts is unsure by about that much, and those from the blank were mostly more negative than the measured ones.", "threshold_shift_of_all_cells_V": {"mean": -0.264, "standard_error": 0.068, "cells": 128, "mean_from_the_stack_with_no_layer": -0.051}, "r2SCAN": {"vacuum_step_hafnia_less_silica_eV": -1.099, "slab_gap_eV": 3.771, "highest_filled_state_shares": {"O": 0.94, "Si": 0.0, "Hf": 0.05, "Ta": 0.0}, "lowest_empty_state_shares": {"O": 0.35, "Si": 0.03, "Hf": 0.03, "Ta": 0.59}, "threshold_shift_V": -0.443, "largest_force_left_eV_per_angstrom": 0.109, "dopants": {"Ta": {"effective_coordination_number": 4.78, "oxygen_bond_angstrom": 1.929, "share_of_its_oxygens_on_Si": 0.3, "share_of_its_oxygens_on_Hf": 0.7}}, "Si_O_Si_bridges": 42, "oxygens_on_one_Si": 12, "O_O_bonds": 0}, "structure_from_the_learned_potentials": {"cell_angstrom": [10.5, 10.5, 28.0], "elements": "O Si Si Si O O O Si O O O O O O O Si O O Si Si O O Si O O Si O O Si O Si O Si O Si O O O Si O O O O O Si Si O O O Si O O O O Si O O Si O O O O O Si O Si O Si Si Si O O O O O Hf O Hf O O Hf Hf Hf Hf Hf O O O Hf O O O O Hf O Hf O O O O O O O O O O O O O Hf O Hf Hf O Hf Hf O O O O Hf Hf O O O Hf O O Hf O Hf Hf Hf O O O Hf O O O O Hf O O O O O Ta O Ta Ta O O Ta O O O O", "tags": "11101010011010101100010010001110100001111110111101101010100001010011101011112111111121212122222122121222122212212221111121112221112222112212212111111111111111", "positions_angstrom": [[1.814, 4.933, 16.224], [7.046, 8.473, 10.272], [1.869, 4.096, 14.883], [6.634, 8.382, 7.382], [4.474, 6.615, 15.135], [3.826, 2.789, 8.697], [7.128, 1.288, 12.62], [9.465, 2.589, 8.149], [0.504, 2.255, 7.686], [6.604, 2.77, 17.204], [6.441, 6.966, 10.34], [0.215, 10.23, 7.643], [8.105, 0.209, 14.728], [9.564, 5.928, 5.962], [6.559, 9.51, 11.394], [0.152, 10.073, 6.008], [0.399, 7.638, 10.831], [8.779, 5.81, 10.012], [8.408, 1.641, 5.713], [4.251, 2.934, 7.157], [5.741, 6.997, 7.384], [2.105, 9.536, 11.608], [5.97, 5.375, 7.304], [7.142, 5.053, 6.241], [6.846, 4.564, 11.332], [5.689, 0.572, 5.975], [8.088, 7.968, 6.838], [10.138, 7.206, 8.273], [10.121, 1.234, 10.743], [5.897, 3.844, 13.703], [7.159, 5.515, 10.067], [8.391, 1.663, 7.347], [4.405, 2.277, 10.139], [6.766, 9.087, 8.824], [2.854, 0.858, 6.02], [1.548, 0.157, 5.348], [4.211, 0.313, 5.305], [0.983, 1.025, 9.859], [9.669, 7.201, 9.835], [0.282, 4.027, 14.429], [4.49, 3.439, 11.289], [8.443, 5.253, 18.861], [3.302, 1.146, 10.43], [4.683, 4.481, 6.858], [1.622, 1.18, 14.197], [5.49, 4.362, 12.209], [8.511, 3.081, 14.917], [10.013, 10.221, 11.345], [3.076, 2.492, 6.095], [3.775, 6.168, 13.7], [2.132, 2.46, 15.066], [6.43, 4.784, 8.74], [8.634, 8.351, 10.271], [9.149, 4.119, 7.753], [9.825, 3.771, 15.718], [2.651, 0.53, 7.631], [4.788, 5.794, 12.491], [9.586, 7.378, 6.739], [9.504, 0.503, 5.314], [8.792, 3.213, 5.314], [6.974, 1.133, 5.124], [5.802, 1.425, 10.362], [6.045, 9.573, 6.469], [6.001, 0.5, 11.707], [5.433, 1.809, 7.011], [8.686, 4.574, 6.259], [9.763, 2.099, 12.1], [0.552, 8.99, 11.786], [3.004, 0.371, 11.791], [1.196, 0.878, 8.264], [9.214, 2.098, 9.686], [10.424, 8.464, 5.842], [8.405, 2.72, 19.272], [1.19, 5.027, 18.838], [1.003, 2.431, 19.214], [0.038, 9.061, 15.292], [10.159, 1.274, 21.061], [3.321, 4.324, 18.756], [4.931, 10.494, 19.041], [10.42, 2.767, 16.906], [3.451, 8.659, 14.993], [10.016, 3.856, 18.751], [3.299, 9.188, 18.726], [6.693, 9.36, 18.808], [6.659, 5.053, 22.449], [3.176, 6.233, 17.985], [4.91, 9.005, 22.814], [4.967, 2.743, 19.208], [4.91, 7.637, 21.343], [9.616, 5.129, 16.611], [3.154, 3.802, 20.863], [6.658, 6.52, 21.055], [10.162, 3.802, 20.866], [10.158, 5.051, 22.452], [3.156, 1.273, 21.058], [4.809, 1.459, 17.596], [4.906, 3.756, 22.814], [1.411, 9.001, 22.815], [6.691, 7.995, 17.122], [10.158, 6.521, 21.059], [2.113, 1.404, 12.685], [1.41, 3.755, 22.826], [1.408, 0.944, 22.876], [8.408, 0.948, 22.875], [10.106, 7.768, 17.321], [8.405, 6.199, 22.873], [6.666, 3.8, 20.866], [4.91, 0.946, 22.868], [6.799, 5.387, 16.756], [4.909, 2.387, 21.342], [6.666, 9.05, 20.86], [10.142, 9.305, 18.75], [1.408, 7.636, 21.341], [1.407, 6.198, 22.873], [8.409, 7.638, 21.341], [1.305, 6.501, 17.395], [5.48, 9.166, 14.612], [0.21, 10.411, 16.895], [8.46, 10.307, 18.754], [4.979, 7.929, 19.193], [10.158, 10.298, 22.446], [4.998, 6.562, 17.235], [2.181, 10.255, 14.726], [2.847, 4.812, 13.825], [3.16, 6.522, 21.059], [6.661, 10.302, 22.445], [10.161, 9.051, 20.859], [1.405, 10.48, 19.091], [6.785, 4.009, 18.788], [1.507, 7.938, 19.064], [1.408, 2.389, 21.35], [8.41, 2.391, 21.348], [3.158, 10.298, 22.445], [8.414, 3.756, 22.825], [8.316, 7.83, 19.166], [3.066, 0.262, 17.28], [3.157, 5.05, 22.45], [6.662, 1.272, 21.056], [3.034, 7.556, 13.384], [4.91, 6.198, 22.876], [8.412, 9.005, 22.816], [8.333, 6.684, 17.41], [3.158, 9.05, 20.858], [3.976, 8.409, 16.929], [5.178, 5.259, 18.917], [2.964, 2.626, 17.679], [0.178, 8.722, 13.333], [5.795, 3.623, 15.64], [4.528, 0.222, 12.416], [6.992, 9.426, 15.59], [8.733, 1.636, 13.643], [4.938, 2.009, 15.564], [10.491, 0.947, 14.333], [1.451, 1.304, 17.713], [1.596, 7.882, 15.776], [8.582, 8.271, 15.441], [6.376, 0.026, 16.986], [4.443, 4.467, 16.541]]}, "structure_after_r2SCAN": {"cell_angstrom": [10.5, 10.5, 28.0], "elements": "O Si Si Si O O O Si O O O O O O O Si O O Si Si O O Si O O Si O O Si O Si O Si O Si O O O Si O O O O O Si Si O O O Si O O O O Si O O Si O O O O O Si O Si O Si Si Si O O O O O Hf O Hf O O Hf Hf Hf Hf Hf O O O Hf O O O O Hf O Hf O O O O O O O O O O O O O Hf O Hf Hf O Hf Hf O O O O Hf Hf O O O Hf O O Hf O Hf Hf Hf O O O Hf O O O O Hf O O O O O Ta O Ta Ta O O Ta O O O O", "tags": "11101010011010101100010010001110100001111110111101101010100001010011101011112111111121212122222122121222122212212221111121112221112222112212212111111111111111", "positions_angstrom": [[1.724, 4.595, 16.107], [7.033, 8.401, 10.25], [1.779, 3.731, 14.788], [6.634, 8.382, 7.382], [4.3, 6.243, 15.064], [3.826, 2.789, 8.697], [7.026, 1.156, 12.591], [9.465, 2.589, 8.149], [0.504, 2.255, 7.686], [6.494, 2.389, 17.105], [6.424, 6.902, 10.332], [0.215, 10.23, 7.643], [8.031, -0.222, 14.552], [9.564, 5.928, 5.962], [6.537, 9.386, 11.402], [0.152, 10.073, 6.008], [0.396, 7.492, 10.778], [8.763, 5.73, 9.992], [8.408, 1.641, 5.713], [4.251, 2.934, 7.157], [5.741, 6.997, 7.384], [2.092, 9.368, 11.528], [5.97, 5.375, 7.304], [7.142, 5.053, 6.241], [6.842, 4.475, 11.32], [5.689, 0.572, 5.975], [8.088, 7.968, 6.838], [10.138, 7.206, 8.273], [10.096, 1.136, 10.712], [5.874, 3.62, 13.651], [7.144, 5.457, 10.078], [8.391, 1.663, 7.347], [4.396, 2.135, 10.084], [6.766, 9.087, 8.824], [2.854, 0.858, 6.02], [1.548, 0.157, 5.348], [4.211, 0.313, 5.305], [0.974, 0.996, 9.856], [9.645, 7.113, 9.813], [0.19, 3.654, 14.337], [4.514, 3.24, 11.268], [8.341, 4.872, 18.743], [3.279, 1.014, 10.355], [4.683, 4.481, 6.858], [1.547, 0.857, 14.116], [5.491, 4.179, 12.175], [8.407, 2.716, 14.885], [10.023, 10.096, 11.266], [3.076, 2.492, 6.095], [3.63, 5.819, 13.618], [2.041, 2.109, 15.029], [6.43, 4.784, 8.74], [8.617, 8.259, 10.267], [9.149, 4.119, 7.753], [9.742, 3.402, 15.633], [2.651, 0.53, 7.631], [4.712, 5.564, 12.445], [9.586, 7.378, 6.739], [9.504, 0.503, 5.314], [8.792, 3.213, 5.314], [6.974, 1.133, 5.124], [5.771, 1.244, 10.277], [6.045, 9.573, 6.469], [5.936, 0.362, 11.655], [5.433, 1.809, 7.011], [8.686, 4.574, 6.259], [9.684, 1.913, 12.101], [0.536, 8.841, 11.712], [2.958, 0.226, 11.708], [1.196, 0.878, 8.264], [9.222, 2.067, 9.678], [10.424, 8.464, 5.842], [8.298, 2.341, 19.155], [1.083, 4.642, 18.712], [0.892, 2.046, 19.11], [-0.114, 8.708, 15.188], [10.048, 0.882, 20.945], [3.226, 3.95, 18.642], [4.835, 10.12, 18.912], [10.33, 2.392, 16.808], [3.305, 8.29, 14.899], [9.908, 3.48, 18.652], [3.19, 8.823, 18.618], [6.586, 8.981, 18.687], [6.548, 4.662, 22.333], [3.065, 5.86, 17.893], [4.799, 8.614, 22.698], [4.864, 2.365, 19.091], [4.799, 7.246, 21.227], [9.509, 4.756, 16.503], [3.044, 3.411, 20.747], [6.548, 6.129, 20.939], [10.051, 3.411, 20.75], [10.047, 4.66, 22.336], [3.046, 0.882, 20.942], [4.699, 1.088, 17.475], [4.795, 3.364, 22.698], [1.3, 8.61, 22.699], [6.572, 7.624, 16.997], [10.047, 6.13, 20.943], [2.015, 1.2, 12.613], [1.3, 3.363, 22.71], [1.297, 0.553, 22.76], [8.298, 0.556, 22.759], [9.996, 7.373, 17.245], [8.294, 5.808, 22.757], [6.555, 3.409, 20.75], [4.799, 0.554, 22.752], [6.684, 5.008, 16.652], [4.798, 1.995, 21.226], [6.555, 8.658, 20.744], [10.035, 8.92, 18.644], [1.297, 7.245, 21.225], [1.297, 5.807, 22.757], [8.298, 7.247, 21.225], [1.205, 6.14, 17.295], [5.365, 8.751, 14.48], [0.101, 10.025, 16.792], [8.352, 9.916, 18.632], [4.869, 7.553, 19.076], [10.048, 9.907, 22.33], [4.875, 6.199, 17.148], [2.151, 9.945, 14.597], [2.754, 4.424, 13.707], [3.05, 6.131, 20.943], [6.55, 9.91, 22.329], [10.05, 8.659, 20.743], [1.298, 10.098, 18.994], [6.682, 3.635, 18.69], [1.403, 7.563, 18.954], [1.297, 1.998, 21.234], [8.3, 1.999, 21.232], [3.047, 9.906, 22.329], [8.303, 3.365, 22.709], [8.187, 7.444, 19.05], [2.954, -0.117, 17.171], [3.047, 4.659, 22.334], [6.552, 0.881, 20.94], [2.848, 7.185, 13.307], [4.8, 5.807, 22.76], [8.301, 8.613, 22.7], [8.218, 6.316, 17.289], [3.047, 8.658, 20.742], [3.844, 8.037, 16.833], [5.079, 4.893, 18.829], [2.858, 2.234, 17.597], [0.103, 8.509, 13.227], [5.694, 3.284, 15.565], [4.468, 0.088, 12.351], [6.87, 9.032, 15.452], [8.664, 1.312, 13.594], [4.829, 1.672, 15.44], [10.421, 0.614, 14.265], [1.345, 0.927, 17.618], [1.452, 7.55, 15.666], [8.476, 7.861, 15.353], [6.275, -0.353, 16.833], [4.322, 4.081, 16.488]]}, "run_times": ["melt and quench of 2 cells with the learned potential PET-MAD, 64 runs (158 atoms): 1,997 to 5,531 s each on 4 vCPUs (AMD EPYC, Intel Xeon).", "r²SCAN relaxation, 128 runs (158 atoms): 118 to 1,079 s each on 16 vCPUs (AMD EPYC, Intel Xeon).", "HSE06 single point, 4 runs (158 atoms): 459 to 984 s each on 16 vCPUs (AMD EPYC, Intel Xeon)."]}